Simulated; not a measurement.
{"subject": "A step of wet etching: the Sn–O bond of Sn(OH)₃–OGa(OH)₂(H₂O), attacked in water by oxalic acid, with 3 further water molecules", "context": "The cluster is a free molecule that stands for one site of an oxide of In, Ga, Zn or Sn, such as IGZO or ITO, with no lattice to hold it. A metal starts with at most four neighbours here, fewer than it has in many solids, and so may react far more easily than its film. Its levels include its uptake of water, which is taken to be fast, so they aren't like for like with a nonmetal's. It can take up only the case's own few waters, which it shares with any second metal, so it may still have too few. The etchant is met in oxalic acid. Clusters and etchants are crossed systematically, so this needn't be a workable etch, and one step's rate isn't a film's etch rate.", "cluster_smiles": "[OH][Ga]([OH])(<-[OH2])[O:2][Sn:1]([OH])([OH])[OH]", "etchant_smiles": "[OH:3]C(=O)C(O)=O", "numbered_atoms": "1 is the centre, 2 leaves it, and 3 or an atom like it attacks. Protons on N, O, S and halogens are free to move, so the names are of the starting forms.", "total_charge": 0, "method": {"search": "A learned potential (OrbMol-v2), with a correction for the solvent that we fitted to DFT, searched at random for the complexes, intermediates and saddles, with protons passing directly or by way of the other molecules. It kept only paths on which the named etchant breaks the named bond, though a water may bind the centre too, and which leave the cluster's other bonds whole. So an attack by another of the molecules, on another bond or on a capping group may be faster. It also left out structures with a further bridge to a metal, which can be much lower. Most of that search ran on a quicker network that we taught to copy the potential, which then refined the lowest. A second search tried more of the waters on each metal, and other ways of sharing them and their protons, at the minima and saddles of the likelier paths, and a third did so again at those that then seemed to decide the barrier. DFT converged those that seemed clearly lower, and ωB97M-V chose among them. B3LYP-D4 binds each of a metal's ligands about 10 kJ/mol more weakly than ωB97M-V. That, and its liking for H₃O⁺, were then allowed for in choosing those forms, the paths and the side wells. All structures are closed shells, so no path by way of radicals, or of the solid's own electrons and holes, was searched.", "structures_and_vibrations": "B3LYP-D4 in PySCF, in a C-PCM continuum of water with SMD's radii (but at least 2 Å for metals), then converged the lowest candidates, followed each saddle downhill to both its ends by relaxations in short steps, and gave the vibrations, by differences of its forces. Its basis is def2-SVP on H to F, and def2-TZVP on heavier atoms without the main groups' f functions, with diffuse functions on N, chalcogens and halogens. Every structure, vibration and energy here is from DFT or beyond. ", "energies": "Final energies are single points by PySCF, in the def2-TZVPD basis with density fitting, in SMD's continuum of water at 25 °C, with SMD18's radii for Br and I and at least 2 Å for each metal. Elements past Kr have def2's scalar-relativistic core potentials, and there is no other relativity, no spin–orbit coupling and no counterpoise correction. The second continuum is C-PCM, with 1.2 times the van der Waals radii (1.32 Å for H, and at least 2.4 Å for metals) and no surface tensions. The values in a vacuum are on the same structures. There most ions with two or more negative charges don't bind their last electrons, which only the basis holds in. CCSD(T) is a composite estimate of its basis limit in a vacuum, with ωB97M-V's solvation energy added: Hartree–Fock in quadruple zeta, MP2's correlation extrapolated from triple and quadruple zeta (both by PySCF), and Psi4's DLPNO-CCSD(T) less its local MP2 in triple zeta, with its normal cut-offs, but for a tight one on pairs and looser ones on triples. The bases are jun-cc-pV(n+d)Z for H, B to F and Al to Cl, cc-pwCVnZ for the d block, and aug-cc-pwCVnZ less its highest diffuse shell for the heavier p block, with core potentials from Cu on. The d block's outer cores and the heavier p block's d shells are correlated, and other cores are frozen. On 14 small reactions of ours, the local approximation was 0.014 eV (0.6% of their mean size) from canonical CCSD(T) on average, and at most 0.04 eV (3%), and bound every complex a little too weakly.", "charges_and_bond_orders": "Charges, Wiberg's bond orders (both in intrinsic atomic orbitals) and frontier levels are ωB97M-V's in SMD. Atoms are numbered by their lines in that point's own structure, and angles are in degrees.", "free_energies": "A free energy adds to each method's energy the zero-point and thermal terms of a rigid rotor and harmonic oscillator, with Grimme's free-rotor entropy for soft modes, at 1 mol/L. Each state is the lowest arrangement that was found for it, with no symmetry number or entropy of conformers, so values are for one bond. Changes of conformer and of hydrogen bonds, the moves of protons away from an intermediate's centre or within the reactants' and products' complexes, and a metal's uptake of water are all taken to be fast.", "barriers_and_rates": "The barrier is the largest rise in free energy along the path, from the separate reactants, their complex, or any intermediate that is reached before that rise's top. B3LYP-D4, with estimated thermal terms, judges which minima off the path are so reached. But where such a minimum seemed deep enough to raise the barrier, and its way in lay within about 30 kJ/mol of that top, ωB97M-V at 25 °C settles it for all methods. Every method's barrier is along the path that is lowest by ωB97M-V, which needn't be its own lowest. Rates are Eyring's, with no tunnelling or recrossing. The continuum is that of pure water at 25 °C at every temperature, which is a rough stand-in for a hot or concentrated bath, and its own entropy is counted in the energy. Bringing molecules together costs a gas's entropy here, so a barrier from the separate reactants probably grows too fast with temperature, by roughly 15 kJ/mol in 100 K, and these rates give no reliable activation energy."}, "known_errors": "These calculations missed their check against measurements, in every method. On 31 measured rates of molecules in water, ωB97M-V's barriers are 13 kJ/mol (17%) off on average, which is over a hundredfold in rate. It orders 49 of 53 clearly different pairs of molecules' rates rightly, but its differences are about as far off as the measured ones are large. Against 19 etch rates of Si, Ge and their compounds, each taken as one site's barrier, it's 27 kJ/mol (30%) off, and orders only 16 of 21 clear pairs rightly, so it doesn't predict selectivities. Its 22 activation energies are 30 kJ/mol (51%) too low on average. No molecule tested an oxidation, fluoride's attack on Si, or any bond of Si or Ge but Si–O, and nothing tested HfO₂, ZrO₂, a low-k film or any III–V compound but AlN. For metals, ωB97M-V's barriers are 15 kJ/mol (29%) too low on average for eight exchanges on dissolved Al and Ga. Against nine etch rates of metals' oxides they are 44 (54%) too low, and order only 8 of 14 clear pairs rightly. In our own tests, three new searches in place of the one, with an earlier and less thorough way of following them up, moved 102 barriers by 4 kJ/mol (6%) on average, 13 of them by over 10, and by at most 26. Converging and vibrating the structures again in a triple-zeta basis on every atom moved 21 smaller cases' barriers by 1.2 kJ/mol (1.4%) on average, and by at most 4. The forces leave out the grid's response. Adding it, on a finer grid, moved 34 structures' free energies by 0.3 kJ/mol on average (0.4% of a typical barrier), and by at most 3.", "separate_reactants": {"about": "The zero of every level is the cluster alone at 1 mol/L, and the etchant together with its waters at 1 mol/L, each in the continuum. Its metal has taken up no more water there, so the other levels include any that it then binds.", "cluster": {"centre": "Sn6", "centre's_charge": 2.03, "centre's_neighbours": [{"atoms": "Sn6–O5", "group": "O(Ga), which leaves", "length_ang": 1.947, "bond_order": 0.76, "charge": -1.02, "hydrogen_bonds_accepted": 0}, {"atoms": "Sn6–O7", "group": "OH", "length_ang": 1.979, "bond_order": 0.71, "charge": -0.91, "hydrogen_bonds_accepted": 0, "angle_from_the_leaving_atom": 117}, {"atoms": "Sn6–O8", "group": "OH", "length_ang": 1.977, "bond_order": 0.72, "charge": -0.91, "hydrogen_bonds_accepted": 0, "angle_from_the_leaving_atom": 114}, {"atoms": "Sn6–O9", "group": "OH", "length_ang": 2.014, "bond_order": 0.6, "charge": -0.88, "hydrogen_bonds_accepted": 1, "angle_from_the_leaving_atom": 103}], "highest_filled_eV": -10.922, "lowest_empty_eV": -0.224}, "etchant_with_its_waters": {"molecules": "C₂H₂O₄ + 3 H₂O", "highest_filled_eV": -10.812, "imaginary_modes_counted_as_real_per_cm": ["71i"]}}, "mechanism": "binding first: the metal takes a new group, beside its waters or in place of one, and the bond breaks afterwards", "lowest_path_found": [{"point": "the reactants' complex", "molecules": "GaSnH₁₄O₁₀⁺ + C₂HO₄⁻", "free_energy_at_25_C_kJ_per_mol": {"ωB97M-V": -80.9, "PBE0-D3(BJ)": -71.6, "r²SCAN-D4": -94.9, "LC-ωPBE-D3(BJ)": -75.4, "ωB97M-V in C-PCM": -86.9}, "energy_without_thermal_terms_by_ωB97M-V_kJ_per_mol": -168.9, "centre": "Sn6", "centre's_charge": 1.98, "centre's_neighbours": [{"atoms": "Sn6–O5", "group": "OH(Ga), which leaves", "length_ang": 2.115, "bond_order": 0.42, "charge": -0.84, "hydrogen_bonds_accepted": 0}, {"atoms": "Sn6–O7", "group": "OH", "length_ang": 2.032, "bond_order": 0.57, "charge": -0.89, "hydrogen_bonds_accepted": 1, "angle_from_the_leaving_atom": 82}, {"atoms": "Sn6–O8", "group": "OH", "length_ang": 2.011, "bond_order": 0.64, "charge": -0.95, "hydrogen_bonds_accepted": 0, "angle_from_the_leaving_atom": 173}, {"atoms": "Sn6–O9", "group": "OH", "length_ang": 2.046, "bond_order": 0.54, "charge": -0.86, "hydrogen_bonds_accepted": 1, "angle_from_the_leaving_atom": 91}, {"atoms": "Sn6–O16", "group": "OH₂", "length_ang": 2.211, "bond_order": 0.33, "charge": -0.71, "hydrogen_bonds_accepted": 0, "angle_from_the_leaving_atom": 84}, {"atoms": "Sn6–O18", "group": "OH₂", "length_ang": 2.186, "bond_order": 0.36, "charge": -0.73, "hydrogen_bonds_accepted": 0, "angle_from_the_leaving_atom": 89}]}, {"point": "saddle 1", "what": "Between the two ends of its descents, Sn6–O14 forms.", "unstable_mode_per_cm": "50i", "that_mode_mostly_changes": ["Sn6–O14"], "free_energy_at_25_C_kJ_per_mol": {"ωB97M-V": -61.6, "PBE0-D3(BJ)": -48.6, "r²SCAN-D4": -74.0, "LC-ωPBE-D3(BJ)": -53.5, "ωB97M-V in C-PCM": -64.7}, "energy_without_thermal_terms_by_ωB97M-V_kJ_per_mol": -145.7, "centre": "Sn6", "centre's_charge": 1.97, "centre's_neighbours": [{"atoms": "Sn6–O5", "group": "OH(Ga), which leaves", "length_ang": 2.085, "bond_order": 0.46, "charge": -0.82, "hydrogen_bonds_accepted": 0}, {"atoms": "Sn6–O7", "group": "OH", "length_ang": 2.065, "bond_order": 0.52, "charge": -0.86, "hydrogen_bonds_accepted": 1, "angle_from_the_leaving_atom": 89}, {"atoms": "Sn6–O8", "group": "OH", "length_ang": 2.003, "bond_order": 0.66, "charge": -0.94, "hydrogen_bonds_accepted": 0, "angle_from_the_leaving_atom": 107}, {"atoms": "Sn6–O9", "group": "OH", "length_ang": 2.061, "bond_order": 0.53, "charge": -0.88, "hydrogen_bonds_accepted": 1, "angle_from_the_leaving_atom": 85}, {"atoms": "Sn6–O14", "group": "O(C)", "length_ang": 2.964, "bond_order": 0.06, "charge": -0.63, "hydrogen_bonds_accepted": 1, "angle_from_the_leaving_atom": 74}, {"atoms": "Sn6–O18", "group": "OH", "length_ang": 2.009, "bond_order": 0.64, "charge": -0.95, "hydrogen_bonds_accepted": 0, "angle_from_the_leaving_atom": 141}]}, {"point": "intermediate 1", "what": "an intermediate with the bond whole, and a new group other than water on the metal", "molecules": "GaSnC₂H₁₁O₁₂ + 2 H₂O", "free_energy_at_25_C_kJ_per_mol": {"ωB97M-V": -88.7, "PBE0-D3(BJ)": -85.6, "r²SCAN-D4": -102.5, "LC-ωPBE-D3(BJ)": -87.4, "ωB97M-V in C-PCM": -102.5}, "energy_without_thermal_terms_by_ωB97M-V_kJ_per_mol": -166.6, "centre": "Sn6", "centre's_charge": 1.97, "centre's_neighbours": [{"atoms": "Sn6–O5", "group": "OH(Ga), which leaves", "length_ang": 2.102, "bond_order": 0.43, "charge": -0.84, "hydrogen_bonds_accepted": 0}, {"atoms": "Sn6–O7", "group": "OH₂", "length_ang": 2.147, "bond_order": 0.39, "charge": -0.73, "hydrogen_bonds_accepted": 0, "angle_from_the_leaving_atom": 88}, {"atoms": "Sn6–O8", "group": "OH₂", "length_ang": 2.165, "bond_order": 0.37, "charge": -0.73, "hydrogen_bonds_accepted": 0, "angle_from_the_leaving_atom": 85}, {"atoms": "Sn6–O9", "group": "OH", "length_ang": 2.024, "bond_order": 0.6, "charge": -0.91, "hydrogen_bonds_accepted": 1, "angle_from_the_leaving_atom": 91}, {"atoms": "Sn6–O14", "group": "O(C)", "length_ang": 2.141, "bond_order": 0.4, "charge": -0.62, "hydrogen_bonds_accepted": 0, "angle_from_the_leaving_atom": 82}, {"atoms": "Sn6–O18", "group": "OH", "length_ang": 2.007, "bond_order": 0.65, "charge": -0.94, "hydrogen_bonds_accepted": 0, "angle_from_the_leaving_atom": 168}]}, {"point": "saddle 2", "what": "Between the two ends of its descents, Sn6–O14 forms.", "unstable_mode_per_cm": "64i", "that_mode_mostly_changes": ["Sn6–O14"], "free_energy_at_25_C_kJ_per_mol": {"ωB97M-V": -72.6, "PBE0-D3(BJ)": -53.4, "r²SCAN-D4": -80.0, "LC-ωPBE-D3(BJ)": -59.6, "ωB97M-V in C-PCM": -71.8}, "energy_without_thermal_terms_by_ωB97M-V_kJ_per_mol": -160.8, "centre": "Sn6", "centre's_charge": 1.97, "centre's_neighbours": [{"atoms": "Sn6–O5", "group": "OH(Ga), which leaves", "length_ang": 2.07, "bond_order": 0.48, "charge": -0.82, "hydrogen_bonds_accepted": 0}, {"atoms": "Sn6–O8", "group": "OH", "length_ang": 1.999, "bond_order": 0.66, "charge": -0.94, "hydrogen_bonds_accepted": 0, "angle_from_the_leaving_atom": 109}, {"atoms": "Sn6–O9", "group": "OH", "length_ang": 2.055, "bond_order": 0.53, "charge": -0.88, "hydrogen_bonds_accepted": 1, "angle_from_the_leaving_atom": 84}, {"atoms": "Sn6–O10", "group": "O(C)", "length_ang": 2.139, "bond_order": 0.42, "charge": -0.66, "hydrogen_bonds_accepted": 0, "angle_from_the_leaving_atom": 91}, {"atoms": "Sn6–O14", "group": "O(C)", "length_ang": 2.744, "bond_order": 0.1, "charge": -0.64, "hydrogen_bonds_accepted": 1, "angle_from_the_leaving_atom": 72}, {"atoms": "Sn6–O18", "group": "OH", "length_ang": 2.009, "bond_order": 0.64, "charge": -0.89, "hydrogen_bonds_accepted": 1, "angle_from_the_leaving_atom": 136}]}, {"point": "intermediate 2", "what": "an intermediate with the bond whole, and a new group other than water on the metal", "molecules": "GaSnC₂H₁₃O₁₃ + H₂O", "free_energy_at_25_C_kJ_per_mol": {"ωB97M-V": -135.9, "PBE0-D3(BJ)": -116.9, "r²SCAN-D4": -143.6, "LC-ωPBE-D3(BJ)": -127.3, "ωB97M-V in C-PCM": -143.4}, "energy_without_thermal_terms_by_ωB97M-V_kJ_per_mol": -221.8, "centre": "Sn6", "centre's_charge": 1.97, "centre's_neighbours": [{"atoms": "Sn6–O5", "group": "OH(Ga), which leaves", "length_ang": 2.114, "bond_order": 0.41, "charge": -0.83, "hydrogen_bonds_accepted": 0}, {"atoms": "Sn6–O7", "group": "OH", "length_ang": 2.041, "bond_order": 0.56, "charge": -0.91, "hydrogen_bonds_accepted": 1, "angle_from_the_leaving_atom": 89}, {"atoms": "Sn6–O8", "group": "OH", "length_ang": 2.05, "bond_order": 0.54, "charge": -0.89, "hydrogen_bonds_accepted": 1, "angle_from_the_leaving_atom": 86}, {"atoms": "Sn6–O9", "group": "OH", "length_ang": 2.04, "bond_order": 0.55, "charge": -0.89, "hydrogen_bonds_accepted": 1, "angle_from_the_leaving_atom": 96}, {"atoms": "Sn6–O12", "group": "O(C)", "length_ang": 2.146, "bond_order": 0.39, "charge": -0.66, "hydrogen_bonds_accepted": 0, "angle_from_the_leaving_atom": 90}, {"atoms": "Sn6–O14", "group": "O(C)", "length_ang": 2.142, "bond_order": 0.39, "charge": -0.66, "hydrogen_bonds_accepted": 0, "angle_from_the_leaving_atom": 167}]}, {"point": "held point 1", "what": "No clearly lower saddle was found for this part, in which Sn6–O5 breaks. So B3LYP-D4 held that bond at a series of lengths, and relaxed each structure from its neighbour, starting from an arrangement that the learned potential had searched for. This is that scan's highest point.", "scan's_lengths_ang": [2.19, 2.34, 2.5, 2.66, 2.83, 2.99, 3.15, 3.31], "scan's_B3LYP-D4_energies_above_a_minimum_with_the_bond_whole_kJ_per_mol": [33.3, 35.5, 39.3, 43.9, 47.3, 49.1, 49.9, 50.1], "free_energy_at_25_C_kJ_per_mol": {"ωB97M-V": -81.7, "PBE0-D3(BJ)": -68.9, "r²SCAN-D4": -88.6, "LC-ωPBE-D3(BJ)": -71.9, "ωB97M-V in C-PCM": -83.0}, "energy_without_thermal_terms_by_ωB97M-V_kJ_per_mol": -171.4, "centre": "Sn6", "centre's_charge": 2.0, "centre's_neighbours": [{"atoms": "Sn6–O5", "group": "OH(Ga), which leaves", "length_ang": 3.31, "bond_order": 0.03, "charge": -0.86, "hydrogen_bonds_accepted": 1}, {"atoms": "Sn6–O7", "group": "OH", "length_ang": 1.98, "bond_order": 0.71, "charge": -0.91, "hydrogen_bonds_accepted": 0, "angle_from_the_leaving_atom": 164}, {"atoms": "Sn6–O8", "group": "OH", "length_ang": 2.024, "bond_order": 0.59, "charge": -0.88, "hydrogen_bonds_accepted": 1, "angle_from_the_leaving_atom": 93}, {"atoms": "Sn6–O9", "group": "OH", "length_ang": 2.009, "bond_order": 0.62, "charge": -0.88, "hydrogen_bonds_accepted": 1, "angle_from_the_leaving_atom": 70}, {"atoms": "Sn6–O12", "group": "O(C)", "length_ang": 2.126, "bond_order": 0.42, "charge": -0.66, "hydrogen_bonds_accepted": 0, "angle_from_the_leaving_atom": 65}, {"atoms": "Sn6–O14", "group": "O(C)", "length_ang": 2.094, "bond_order": 0.43, "charge": -0.65, "hydrogen_bonds_accepted": 0, "angle_from_the_leaving_atom": 68}], "other_imaginary_modes_counted_as_real_per_cm": ["30i"]}, {"point": "the products' complex", "molecules": "SnC₂H₅O₈⁻ + GaH₈O₅⁺ + H₂O", "free_energy_at_25_C_kJ_per_mol": {"ωB97M-V": -107.5, "PBE0-D3(BJ)": -94.3, "r²SCAN-D4": -117.0, "LC-ωPBE-D3(BJ)": -99.3, "ωB97M-V in C-PCM": -109.1}, "energy_without_thermal_terms_by_ωB97M-V_kJ_per_mol": -195.6, "centre": "Sn6", "centre's_charge": 1.97, "centre's_neighbours": [{"atoms": "Sn6–O5", "group": "OH₂(Ga), which leaves", "length_ang": 3.853, "bond_order": 0, "charge": -0.7, "hydrogen_bonds_accepted": 0}, {"atoms": "Sn6–O7", "group": "OH", "length_ang": 2.071, "bond_order": 0.49, "charge": -0.85, "hydrogen_bonds_accepted": 2}, {"atoms": "Sn6–O8", "group": "OH₂", "length_ang": 2.194, "bond_order": 0.36, "charge": -0.73, "hydrogen_bonds_accepted": 0}, {"atoms": "Sn6–O9", "group": "OH", "length_ang": 2.01, "bond_order": 0.63, "charge": -0.95, "hydrogen_bonds_accepted": 0}, {"atoms": "Sn6–O12", "group": "O(C)", "length_ang": 2.157, "bond_order": 0.37, "charge": -0.66, "hydrogen_bonds_accepted": 0}, {"atoms": "Sn6–O14", "group": "O(C)", "length_ang": 2.136, "bond_order": 0.37, "charge": -0.64, "hydrogen_bonds_accepted": 0}, {"atoms": "Sn6–O18", "group": "OH", "length_ang": 2.018, "bond_order": 0.62, "charge": -0.96, "hydrogen_bonds_accepted": 0}]}], "barrier": {"at_25_C_kJ_per_mol": {"ωB97M-V": 54.2, "PBE0-D3(BJ)": 48.1, "r²SCAN-D4": 55.0, "LC-ωPBE-D3(BJ)": 55.3, "ωB97M-V in C-PCM": 60.4}, "range_over_the_methods_kJ_per_mol": 12.3, "that_range_as_percent_of_ωB97M-V's_barrier": 23, "by_ωB97M-V_it_runs": "from intermediate 2 to held point 1", "its_parts_by_ωB97M-V_kJ_per_mol": {"energy_in_a_vacuum": -58.0, "the_continuum": 108.4, "zero_point_energy": 2.2, "thermal_enthalpy": -2.2, "minus_T_times_entropy": 3.9}, "the_same_rise_by_the_structures'_B3LYP-D4_kJ_per_mol": 53.9}, "rates": [{"celsius": 25, "barrier_by_ωB97M-V_kJ_per_mol": 54.2, "log10_of_the_rate_per_second_with_1_mol_per_L_of_etchant": {"ωB97M-V": 3.3, "PBE0-D3(BJ)": 4.4, "r²SCAN-D4": 3.2, "LC-ωPBE-D3(BJ)": 3.1, "ωB97M-V in C-PCM": 2.2}}, {"celsius": 80, "barrier_by_ωB97M-V_kJ_per_mol": 55.0, "log10_of_the_rate_per_second_with_1_mol_per_L_of_etchant": {"ωB97M-V": 4.7, "PBE0-D3(BJ)": 5.6, "r²SCAN-D4": 4.6, "LC-ωPBE-D3(BJ)": 4.6, "ωB97M-V in C-PCM": 3.8}}], "net_reaction": {"about": "That bond's reaction with the neutral reagent, between separate molecules in the continuum with no explicit water, each at 1 mol/L but for water, which is pure. Against eight measured equilibria, ωB97M-V's net reactions are 28 kJ/mol (109%) too favourable for the four in which HF replaces a borate's OH, and 6 (47%) off on average for the rest.", "smiles": "O=C(O)C(=O)O + [OH][Ga]([OH])(<-[OH2])[O][Sn]([OH])([OH])[OH] >> O=C(O)C(=O)[O][Sn]([OH])([OH])[OH] + [OH][Ga]([OH])([OH])<-[OH2]", "free_energy_at_25_C_kJ_per_mol": {"ωB97M-V": -4.6, "PBE0-D3(BJ)": -2.1, "r²SCAN-D4": -3.2, "LC-ωPBE-D3(BJ)": -2.7, "CCSD(T)": -1.9, "ωB97M-V in C-PCM": 0.0}, "energy_without_thermal_terms_by_ωB97M-V_kJ_per_mol": 9.8}, "other_saddles_or_held_points": {"about": "These are the structures' own B3LYP-D4 energies, with no thermal terms, above the reactants' complex. None is on the paths above.", "list": [{"between": ["intermediate 2", "an intermediate with the bond whole, and a new group other than water on the metal"], "is_a_saddle": true, "energy_kJ_per_mol": 4.6, "changing_bonds_ang": ["O–H 1.38", "O–H 1.30", "O–H 1.10", "O–H 1.14"]}, {"between": ["intermediate 2", "an intermediate with the bond whole, and a new group other than water on the metal"], "is_a_saddle": true, "energy_kJ_per_mol": 19.8, "changing_bonds_ang": ["Ga–O 2.25", "O–H 1.53", "O–H 1.18", "O–H 1.24", "O–H 1.03"]}, {"between": ["intermediate 1", "an intermediate with the bond whole, and a new group other than water on the metal"], "is_a_saddle": true, "energy_kJ_per_mol": 44.6, "changing_bonds_ang": ["O–H 1.18", "O–H 1.25"]}, {"between": ["the products' complex", "intermediate 1"], "is_a_saddle": true, "energy_kJ_per_mol": 59.2, "changing_bonds_ang": ["O–Sn 3.65"]}, {"between": ["an intermediate with the bond whole, and a new group other than water on the metal", "an intermediate with the bond whole, and a new group other than water on the metal"], "is_a_saddle": false, "energy_kJ_per_mol": 60.7, "changing_bonds_ang": ["Sn–O 3.65"]}]}, "starts_in_the_search": 8736, "doubts": ["Some of these results are doubtful; see the notes after them."], "series": ["Sn(OH)₃ bound to a metal through O, in which what changes is the group that leaves", "Sn(OH)₃–OGa(OH)₂(H₂O) with each etchant"], "structures_ang": {"the separate cluster": ["O -2.381 1.336 1.273", "Ga -0.571 1.055 1.256", "O 0.352 1.972 2.545", "O -0.323 -0.885 1.705", "O 0.093 1.187 -0.459", "Sn 0.499 -0.240 -1.719", "O -0.702 -0.440 -3.279", "O 2.225 -0.021 -2.659", "O 0.503 -1.881 -0.553", "H -2.714 1.474 2.173", "H 1.310 1.914 2.405", "H 0.316 -1.042 2.421", "H -0.012 -1.418 0.903", "H -1.635 -0.501 -3.011", "H 2.954 0.146 -2.037", "H 0.086 -2.656 -0.966"], "the reactants' complex": ["O 3.682 -0.356 -1.449", "Ga 2.064 0.426 -1.076", "O 1.597 2.225 -1.310", "O 1.324 0.018 -3.012", "O 0.497 -0.459 -0.461", "Sn -1.542 0.030 -0.735", "O -1.183 -0.691 -2.601", "O -3.494 0.303 -1.135", "O -1.674 0.731 1.183", "O -1.951 -0.574 3.334", "C -0.850 -1.191 3.694", "O -0.750 -1.797 4.751", "C 0.318 -1.125 2.695", "O 0.268 -1.946 1.734", "O 1.201 -0.267 2.898", "O -1.907 -1.945 0.188", "O 2.692 0.671 0.888", "O -0.934 2.026 -1.388", "H 3.724 -0.627 -2.377", "H 0.090 2.209 -1.347", "H 1.404 0.763 -3.629", "H 0.350 -0.236 -2.992", "H -1.878 -0.432 -3.226", "H -3.956 0.659 -0.360", "H -0.983 1.388 1.368", "H -1.856 -0.071 2.430", "H 1.894 2.772 -0.567", "H 2.139 0.268 1.623", "H -1.191 -2.150 0.855", "H 0.622 -1.041 0.331", "H -1.943 -2.695 -0.432", "H -1.377 2.747 -0.909", "H 3.603 0.369 1.035"], "saddle 1": ["O 0.229 0.168 -2.602", "Ga 0.357 -1.459 -1.372", "O 0.824 -2.877 -0.007", "O 1.884 -0.407 -0.568", "O -0.957 -0.631 -0.098", "Sn -0.937 -0.076 1.912", "O -2.073 1.576 1.420", "O -2.512 -0.965 2.772", "O 0.325 -1.686 2.166", "O -1.043 3.849 1.255", "C 0.008 3.905 0.478", "O 0.635 4.938 0.287", "C 0.443 2.593 -0.201", "O 0.978 1.732 0.552", "O 0.240 2.502 -1.431", "O 1.860 -2.233 -2.600", "O -0.859 -2.477 -2.361", "O 0.123 1.042 3.201", "H -0.575 0.150 -3.145", "H 0.654 -2.482 0.931", "H 1.567 0.453 -0.127", "H -2.765 1.416 0.759", "H -1.476 2.893 1.309", "H -2.272 -1.848 3.097", "H 1.108 -1.438 2.684", "H 2.405 -0.889 0.094", "H 0.259 -3.662 -0.095", "H 0.257 1.071 -2.147", "H 1.508 -2.684 -3.386", "H -1.581 -0.080 -0.598", "H 2.497 -1.577 -2.931", "H 0.606 1.695 2.665", "H -1.716 -2.510 -1.912"], "intermediate 1": ["O 0.420 -1.652 -3.245", "Ga 1.164 -0.978 -1.713", "O 2.049 -2.197 -0.625", "O 2.276 0.507 -1.921", "O -0.340 -0.220 -0.819", "Sn -0.421 1.379 0.543", "O -1.607 0.135 1.830", "O 0.957 2.350 -0.815", "O -2.109 2.081 -0.325", "O 3.465 -0.763 3.372", "C 2.908 -1.017 2.315", "O 3.482 -1.655 1.334", "C 1.452 -0.567 2.097", "O 1.343 0.432 1.301", "O 0.544 -1.152 2.695", "O -2.871 -0.066 -1.762", "O -3.388 -1.310 0.610", "O -0.103 2.791 1.934", "H 1.054 -2.173 -3.759", "H 1.549 -3.011 -0.463", "H 1.512 3.024 -0.386", "H -0.970 -0.484 2.284", "H -2.317 -0.434 1.369", "H 1.589 1.666 -1.289", "H -1.959 2.946 -0.740", "H 3.150 0.379 -1.520", "H 2.853 -1.854 0.505", "H -3.372 -0.950 -0.309", "H -2.786 0.860 -1.420", "H -1.196 -0.318 -1.309", "H -3.191 -0.011 -2.674", "H -0.851 3.410 1.964", "H -4.286 -1.148 0.938"], "saddle 2": ["O 0.133 0.326 -2.790", "Ga 0.054 -1.191 -1.394", "O 0.205 -2.624 0.020", "O 1.593 -0.206 -0.569", "O -1.257 -0.223 -0.197", "Sn -1.120 0.468 1.749", "O 2.462 -0.472 1.962", "O -2.854 0.131 2.686", "O -0.499 -1.450 2.150", "O -1.962 2.354 1.195", "C -1.570 3.115 0.219", "O -2.139 4.150 -0.113", "C -0.307 2.620 -0.533", "O 0.529 2.010 0.191", "O -0.236 2.801 -1.765", "O 1.592 -2.189 -2.419", "O -1.233 -2.029 -2.456", "O 0.341 1.153 2.945", "H 0.071 1.265 -2.460", "H 1.090 -3.018 0.089", "H 1.314 0.744 -0.400", "H 1.830 0.152 2.389", "H 3.327 -0.041 2.026", "H -3.440 0.901 2.612", "H 0.157 -1.482 2.864", "H 1.916 -0.497 0.330", "H -0.026 -2.223 0.941", "H -0.573 0.226 -3.450", "H 1.313 -2.559 -3.274", "H -2.010 0.136 -0.694", "H 2.384 -1.655 -2.599", "H 0.549 2.076 2.725", "H -1.633 -2.770 -1.981"], "intermediate 2": ["O -1.877 3.482 -0.611", "Ga -0.818 1.958 -0.413", "O -1.944 0.813 -1.684", "O 0.529 2.842 0.855", "O 0.426 0.436 -0.423", "Sn 0.185 -1.576 0.179", "O 1.701 -1.315 1.521", "O -1.382 -1.650 -1.141", "O -1.193 -1.211 1.638", "O 2.550 -4.005 -2.218", "C 1.786 -3.474 -1.421", "O 1.566 -2.202 -1.340", "C 0.988 -4.358 -0.399", "O 0.211 -3.706 0.403", "O 1.131 -5.575 -0.406", "O 1.581 1.167 2.567", "O 0.308 2.643 -2.041", "O -1.847 1.240 1.206", "H -2.389 3.658 0.191", "H -1.141 -2.130 -1.948", "H 0.154 3.594 1.340", "H 0.943 2.220 1.539", "H 2.562 -1.558 1.145", "H -2.896 0.984 -1.609", "H -0.803 -1.298 2.523", "H -1.801 -0.185 -1.530", "H -0.158 3.299 -2.586", "H 1.340 0.721 -0.268", "H 2.467 1.418 2.867", "H 1.679 0.253 2.178", "H 0.599 1.944 -2.651", "H -2.809 1.303 1.092", "H -1.646 0.268 1.445"], "held point 1": ["O 3.388 -1.594 0.342", "Ga 1.692 -0.910 0.166", "O 0.235 -2.147 -0.263", "O 2.052 -0.791 -1.885", "O 1.070 0.838 0.254", "Sn -1.324 0.723 -2.029", "O -2.868 1.151 -3.191", "O -1.133 -1.273 -2.304", "O 0.454 1.084 -2.894", "O -1.355 3.304 1.190", "C -1.444 2.401 0.372", "O -1.235 2.524 -0.903", "C -1.857 0.965 0.822", "O -1.990 0.112 -0.141", "O -2.041 0.697 2.003", "O -1.261 -2.048 2.016", "O 1.140 1.452 2.847", "O 1.282 -1.176 2.197", "H 3.567 -1.820 1.266", "H -0.699 -1.485 -3.147", "H 2.990 -0.657 -2.094", "H 1.542 -0.053 -2.332", "H -3.148 2.075 -3.076", "H -0.287 -1.875 -1.091", "H 0.762 1.993 -2.743", "H -0.427 -2.235 0.471", "H 1.087 1.436 1.854", "H 1.438 1.401 -0.440", "H -1.746 -1.198 2.104", "H -1.761 -2.713 2.512", "H 0.240 1.667 3.137", "H 0.384 -1.565 2.349", "H 1.253 -0.281 2.631"], "the products' complex": ["O 1.745 0.298 -1.068", "Ga 1.372 1.902 -0.202", "O 0.183 2.587 -1.786", "O 2.389 3.430 -0.151", "O -0.268 1.917 0.860", "Sn -1.544 -1.663 0.224", "O -1.160 -0.308 1.742", "O 0.642 -1.729 0.045", "O -1.493 -3.417 1.205", "O -1.245 -2.130 -3.910", "C -1.314 -1.786 -2.736", "O -1.470 -2.577 -1.728", "C -1.208 -0.275 -2.355", "O -1.408 -0.006 -1.118", "O -0.931 0.571 -3.210", "O 2.383 1.275 1.492", "O 1.320 -0.893 2.574", "O -3.552 -1.467 0.250", "H 2.690 0.091 -1.006", "H 1.057 -0.923 -0.444", "H 2.109 4.099 -0.791", "H 2.474 1.966 2.169", "H -1.011 2.312 0.374", "H 1.058 -1.706 0.937", "H -0.600 -3.795 1.216", "H -0.258 1.888 -2.346", "H -0.617 1.016 1.230", "H 2.024 0.464 1.959", "H 0.352 -0.684 2.560", "H -1.941 -0.157 2.298", "H 1.534 -1.224 3.459", "H 0.654 3.168 -2.405", "H -3.966 -2.242 0.662"]}, "notes_on_the_results": {"doubts": ["The highest point of the climb is held point 1, and no saddle, so the barrier is only a rough one."]}, "run_times": ["search by a learned potential (OrbMol-v2) plus a model of solvation (33 atoms): 1,174 s on 32 vCPUs (AMD EPYC).", "convergence of saddles, with the descents to their ends, by B3LYP-D4 in C-PCM water, in PySCF, 17 runs (33 atoms): 931 to 2,573 s each on 16 vCPUs (AMD EPYC, Intel Xeon).", "relaxation of the lowest candidates by B3LYP-D4 in C-PCM water, in PySCF, 13 runs (33 atoms): 130 to 1,944 s each on 16 vCPUs (AMD EPYC, Intel Xeon).", "search by a learned potential (OrbMol-v2) plus a model of solvation, 7 runs (14 to 33 atoms): 164 to 3,464 s each on 16 vCPUs (AMD EPYC).", "vibrations by B3LYP-D4 in C-PCM water, in PySCF, 12 runs (33 atoms): 1,703 to 2,629 s each on 32 vCPUs (AMD EPYC, Intel Xeon).", "def2-TZVPD single points in PySCF, in four functionals in SMD water, and in ωB97M-V also in C-PCM and a vacuum, 17 runs (33 atoms): 785 to 1,801 s each on 16 vCPUs (AMD EPYC, Intel Xeon).", "relaxed scan of a bond by B3LYP-D4 in C-PCM water, in PySCF (33 atoms): 3,784 s on 16 vCPUs (AMD EPYC).", "relaxation of the lowest candidates by B3LYP-D4 in C-PCM water, in PySCF, 2 runs (14 to 16 atoms): 248 to 330 s each on 8 vCPUs (AMD EPYC).", "vibrations by B3LYP-D4 in C-PCM water, in PySCF, 4 runs (14 to 17 atoms): 138 to 358 s each on 16 vCPUs (AMD EPYC, Intel Xeon).", "relaxation of the lowest candidates by B3LYP-D4 in C-PCM water, in PySCF, 5 runs (8 to 17 atoms): 131 to 302 s each on 4 vCPUs (AMD EPYC).", "def2-TZVPD single points in PySCF, in four functionals in SMD water, and in ωB97M-V also in C-PCM and a vacuum, 6 runs (8 to 17 atoms): 79 to 539 s each on 4 vCPUs (AMD EPYC, Intel Xeon).", "search by a learned potential (OrbMol-v2) plus a model of solvation, 2 runs (8 to 10 atoms): 61 to 220 s each on 4 vCPUs (AMD EPYC).", "vibrations by B3LYP-D4 in C-PCM water, in PySCF, 2 runs (8 to 10 atoms): 72 to 166 s each on 4 vCPUs (AMD EPYC)."]}